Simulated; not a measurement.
{"formula": "C17H14S", "space_group": "P-1", "property": "band gap", "method": {"name": "HSE06, without phonons or spin–orbit coupling, but for the values that name the coupling", "program": "dft", "known_error": ""}, "notes": ["HSE06's band edges were sought on its k-mesh, at points where the ground state's bands lie at or near their edges, and where its own levels pointed to a narrower gap. So a place that symmetry doesn't fix is usually taken from those bands, and is only rough.", "Coordinates of k are in the reciprocal axes of the conventional cell."], "structure": {"cell": {"a": 8.063, "b": 8.231, "c": 10.37, "alpha": 105.56, "beta": 106.11, "gamma": 104.19}, "sites": [["C", "2i", 0.0219, 0.2324, 0.4457], ["C", "2i", 0.0542, 0.0329, 0.2452], ["C", "2i", 0.0748, 0.9263, 0.8487], ["C", "2i", 0.1036, 0.1126, 0.3931], ["C", "2i", 0.106, 0.7251, 0.6484], ["C", "2i", 0.1546, 0.8032, 0.7969], ["C", "2i", 0.1658, 0.6101, 0.9525], ["C", "2i", 0.1864, 0.4271, 0.8859], ["C", "2i", 0.2794, 0.7507, 0.9044], ["C", "2i", 0.3201, 0.5681, 0.3332], ["C", "2i", 0.3409, 0.4763, 0.8347], ["C", "2i", 0.3358, 0.7473, 0.3628], ["C", "2i", 0.3909, 0.6513, 0.8468], ["C", "2i", 0.4285, 0.2011, 0.7394], ["C", "2i", 0.4319, 0.5051, 0.2668], ["C", "2i", 0.4407, 0.3811, 0.7701], ["C", "2i", 0.4599, 0.8615, 0.3264], ["H", "2i", 0.0222, 0.6016, 0.9188], ["H", "2i", 0.06, 0.2946, 0.5611], ["H", "2i", 0.0606, 0.3326, 0.7962], ["H", "2i", 0.1152, 0.9903, 0.9641], ["H", "2i", 0.1168, 0.9389, 0.203], ["H", "2i", 0.1676, 0.63, 0.6062], ["H", "2i", 0.205, 0.0827, 0.4674], ["H", "2i", 0.2155, 0.3614, 0.9642], ["H", "2i", 0.2208, 0.6541, 0.0694], ["H", "2i", 0.2246, 0.4799, 0.3617], ["H", "2i", 0.2518, 0.7996, 0.4163], ["H", "2i", 0.3312, 0.1123, 0.7663], ["H", "2i", 0.366, 0.8727, 0.9989], ["H", "2i", 0.4695, 1.0009, 0.3512], ["S", "2i", 0.439, 0.2873, 0.2197]], "relaxed_in": "r²SCAN+rVV10", "starting_structure": "a measured one from the Crystallography Open Database"}, "values": {"band_gap_eV": 4.0, "gap_type": "indirect", "valence_top_at": "zone-boundary point k = (0.5, 0, −0.5)", "conduction_bottom_at": "zone-boundary point k = (0, 0.5, −0.5)", "least_direct_gap_eV": 4.18, "least_direct_gap_at": "near k = (0.34, −0.47, 0.53)", "band_gap_with_spin_orbit_eV": 4.0}, "ground_state": {"method": "r²SCAN+rVV10", "program": "dft", "energy_above_hull_meV_per_atom": 143, "band_gap_eV": 3.31, "magnetic_order": "none"}, "notes_on_the_results": {"notes": ["Spin–orbit coupling doesn't change the gap in r²SCAN on this structure, and so is taken not to change HSE06's."]}, "run_times": {"this_property": ["HSE06 single point with band energies (64 atoms, 12 k-points, bands at 7 k-points): 23 s on 32 vCPUs (AMD EPYC).", "r²SCAN single point, 2 runs (64 atoms): 8 s (18 k-points) and 15 s (72 k-points) on 16 vCPUs (AMD EPYC).", "r²SCAN single point with band energies, 3 runs (64 atoms, 18 k-points): from 13 s (bands at 30 k-points) to 25 s (bands at 97 k-points) on 16 vCPUs (AMD EPYC), summing to 58 s.", "r²SCAN+SOC single point with band energies (64 atoms, 18 k-points, with a search for the band edges over many further k-points): 24 s on 16 vCPUs (AMD EPYC).", "Together these used 40 vCPU-minutes.", "Of these, the runs added for a study of the band edges with spin–orbit coupling (methods run: r²SCAN, r²SCAN+SOC) used 28 vCPU-minutes.", "A calculation may also rest on runs that weren't added for it."]}}